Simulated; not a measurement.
{"formula": "HfTiNi4", "space_group": "F-43m", "property": "plasma frequency and Fermi velocity", "method": {"name": "r²SCAN", "program": "The DFT code and BoltzTraP2 26.3.1", "known_error": "In our tests on 28 metals, its plasma frequencies missed the measured ones by 13% in the median and were mostly too high, most of all in the magnets Fe and FeSn, at 1.7 and 2.6 times the measured."}, "notes": ["BoltzTraP2 interpolated the bands from 1440 irreducible k-points. The sums over the Fermi surface are at 300 K, without spin–orbit coupling. The plasma frequency is Drude's, unscreened. All electrons are taken to have one mean free path λ, which isn't calculated. Correlations that make electrons heavier are left out."], "values": {"plasma_frequency_eV": 2.78, "rms_fermi_velocity_1e5_m_per_s": 2.13, "resistivity_times_mean_free_path_1e-16_ohm_m2": 14.4}, "structure": {"cell": {"a": 6.757}, "sites": [["Hf", "4a", 0, 0, 0], ["Ti", "4c", 0.25, 0.25, 0.25], ["Ni", "16e", 0.6245, 0.6245, 0.6245]], "relaxed_in": "r²SCAN", "starting_structure": "a calculated one from the Alexandria database"}, "ground_state": {"method": "r²SCAN", "program": "dft", "energy_above_hull_meV_per_atom": 74, "magnetic_order": "none"}, "notes_on_the_results": {"notes": ["On their own k-mesh, these sums have 0.84 states per eV and atom at the Fermi level."]}, "run_times": {"this_property": ["r²SCAN single point with band energies, 7 runs (6 atoms, 8×8×8 k-mesh): from 9 s (bands at 45 k-points) to 19 s (bands at 320 k-points) on 4 vCPUs (AMD EPYC), summing to 1.7 min.", "r²SCAN single point with band energies, 2 runs (6 atoms, 8×8×8 k-mesh): 12 s (bands at 560 k-points) and 19 s (bands at 1,440 k-points) on 16 vCPUs (AMD EPYC).", "BoltzTraP2, band interpolation and Boltzmann transport, 5 runs (6 atoms, 6 bands): from 6 s (45 irreducible k-points) to 34 s (1,440 irreducible k-points) on 4 vCPUs (Intel Xeon), summing to 65 s.", "Together these used 19 vCPU-minutes."]}}